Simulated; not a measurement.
{"series": "Capture at the (0/-1) level of S_Ge in germanium, alone and with a neighbouring defect", "what_changes": "the neighbour", "about": "These values are gathered from the members' own records, and the series may have further members that aren't given here. A pair of members is compared in the methods that have both. The methods disagree on it if two put it in opposite orders, each by more than any stated margin, and it's otherwise too close to tell if one is within that margin. Signs are counted likewise. A percentage is null where the mean size is within the margin. Agreement between methods doesn't show that they're right.", "quantities": [{"quantity": "the level above the valence band, in eV", "methods_and_checks": ["DFT, in supercells of 120 to 224 sites, with the screened hybrid HSE06, r²SCAN with 1/ε∞ of exact exchange (DD-r²SCAN), the middle-range hybrid HISS and plain r²SCAN. Each has its own band edges and its own curves, along the line between the two charges' minima. A small v is a vacancy. HSE06's levels passed their lab check, missing 55 measured ones, mostly in Si, Ge and GaN, by 0.13 eV on average (10% of the gap), while HISS's and r²SCAN's failed it. HSE06's differences within a host missed by 0.14 eV, nearly their own mean size, its only three in oxides were about 0.4 eV too shallow, and no gate oxide or silicon nitride was checked."], "members": [{"member": "S_Ge–v_Ge", "note": "Its own record has further notes.", "HSE06": 0.27, "DD-r²SCAN": 0.22, "HISS": 0.41}, {"member": "S_Ge–F_i", "note": "0 is never the stable charge. Its own record has further notes. In S_Ge–F_i(-1), S has left its site. Its 0 is a form that was reached from a neighbouring charge, 0.28 eV (35% of the gap) under the search's, and other members may have such a form uncounted."}, {"member": "Al_Ge–S_Ge", "note": "Its own record has further notes. In Al_Ge–S_Ge(-1), S has left its site. It's outside the gap in r²SCAN.", "HSE06": 0.61}, {"member": "Ga_Ge–S_Ge", "note": "Its own record has further notes. In Ga_Ge–S_Ge(-1), S has left its site.", "HSE06": 0.65, "DD-r²SCAN": 0.63, "HISS": 0.88}, {"member": "In_Ge–S_Ge", "note": "Its own record has further notes. In In_Ge–S_Ge(-1), S has left its site.", "DD-r²SCAN": 0.69, "HISS": 0.87}, {"member": "Bi_Ge–S_Ge", "note": "0 is never the stable charge. Its own record has further notes. In Bi_Ge–S_Ge(0), S has left its site. In Bi_Ge–S_Ge(-1), S has left its site.", "HSE06": 0.66, "DD-r²SCAN": 0.65, "HISS": 0.93}]}, {"quantity": "the mean of the two charges' relaxation energies, in eV"}, {"quantity": "the classical barrier to capturing an electron, in eV, where the level is in the gap and the curves give one under 2.5", "methods_and_checks": ["DFT, in supercells of 120 to 224 sites, with the screened hybrid HSE06, r²SCAN with 1/ε∞ of exact exchange (DD-r²SCAN), the middle-range hybrid HISS and plain r²SCAN. Each has its own band edges and its own curves, along the line between the two charges' minima. A small v is a vacancy. These missed their lab check: half of 16 in HSE06 were 0.12 to 2.3 eV where the measured activation energy is under 0.09, so a high one doesn't show that the real capture is slow."], "members": [{"member": "S_Ge–v_Ge", "note": "Its own record has further notes. HSE06's and HISS's rest on an extended curve."}, {"member": "S_Ge–F_i", "note": "0 is never the stable charge. Its own record has further notes. In S_Ge–F_i(-1), S has left its site. Its 0 is a form that was reached from a neighbouring charge, 0.28 eV (35% of the gap) under the search's, and other members may have such a form uncounted."}, {"member": "Al_Ge–S_Ge", "note": "Its own record has further notes. In Al_Ge–S_Ge(-1), S has left its site.", "HSE06": 0.06}, {"member": "Ga_Ge–S_Ge", "note": "Its own record has further notes. In Ga_Ge–S_Ge(-1), S has left its site."}, {"member": "In_Ge–S_Ge", "note": "Its own record has further notes. In In_Ge–S_Ge(-1), S has left its site. HISS's rests on an extended curve."}, {"member": "Bi_Ge–S_Ge", "note": "0 is never the stable charge. Its own record has further notes. In Bi_Ge–S_Ge(0), S has left its site. In Bi_Ge–S_Ge(-1), S has left its site. HSE06's and DD-r²SCAN's rest on an extended curve.", "DD-r²SCAN": 0.06}]}, {"quantity": "the classical barrier to capturing a hole, in eV, where the level is in the gap and the curves give one under 2.5", "methods_and_checks": ["DFT, in supercells of 120 to 224 sites, with the screened hybrid HSE06, r²SCAN with 1/ε∞ of exact exchange (DD-r²SCAN), the middle-range hybrid HISS and plain r²SCAN. Each has its own band edges and its own curves, along the line between the two charges' minima. A small v is a vacancy. These missed their lab check: half of 16 in HSE06 were 0.12 to 2.3 eV where the measured activation energy is under 0.09, so a high one doesn't show that the real capture is slow."], "members": [{"member": "S_Ge–v_Ge", "note": "Its own record has further notes. HSE06's is not found, as the level stops moving."}, {"member": "S_Ge–F_i", "note": "0 is never the stable charge. Its own record has further notes. In S_Ge–F_i(-1), S has left its site. Its 0 is a form that was reached from a neighbouring charge, 0.28 eV (35% of the gap) under the search's, and other members may have such a form uncounted. HSE06's, DD-r²SCAN's and HISS's rest on an extended curve."}, {"member": "Al_Ge–S_Ge", "note": "Its own record has further notes. In Al_Ge–S_Ge(-1), S has left its site. HSE06's, DD-r²SCAN's and HISS's rest on an extended curve.", "HSE06": 0.0, "DD-r²SCAN": 0.0}, {"member": "Ga_Ge–S_Ge", "note": "Its own record has further notes. In Ga_Ge–S_Ge(-1), S has left its site. HSE06's, DD-r²SCAN's and HISS's rest on an extended curve.", "HSE06": 0.0, "DD-r²SCAN": 0.01}, {"member": "In_Ge–S_Ge", "note": "Its own record has further notes. In In_Ge–S_Ge(-1), S has left its site. HSE06's, DD-r²SCAN's and HISS's rest on an extended curve.", "HSE06": 0.0, "DD-r²SCAN": 0.0}, {"member": "Bi_Ge–S_Ge", "note": "0 is never the stable charge. Its own record has further notes. In Bi_Ge–S_Ge(0), S has left its site. In Bi_Ge–S_Ge(-1), S has left its site. HSE06's is 0.1 to 0.6, by where the extension begins. In HSE06 the range of the hole's barrier includes an extension from a point at which two orbitals seem to mix, which tends to be too high."}]}]}